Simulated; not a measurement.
{"formula": "CaZnGe2N4", "space_group": "I-4", "property": "lattice thermal conductivity", "of": {"temperature_K": 300}, "method": {"name": "the phonons' Boltzmann equation with three-phonon, four-phonon and isotope scattering, and wave-like tunnelling between branches, on forces from r²SCAN", "program": "The DFT code, phono3py 4.13 and FourPhonon 1.3, with our own scripts for the force constants", "known_error": "In our test of r²SCAN near 300 K on 44 crystals that are bonded in three dimensions, it lay typically 13% above single crystals' measured values and 50% above polycrystals', and one in ten was off by a factor of 2."}, "notes": ["The conductivity is a mean over directions, for the perfect lattice as it is at 0 K, whether or not that survives to this temperature.", "The force constants were fitted to the forces in 178 randomly displaced supercells, with Born charges found by perturbation theory with r²SCAN.", "The strongest bonds set the cubic forces' share, which says little of a loosely held atom.", "The carriers' medians are weighted by the heat that each mode carries, and that of the free path needn't be the product of the other two. These medians follow whichever modes still carry the heat, so more scattering can raise them.", "Branches are counted from the lowest at each wavevector.", "The phonons' mesh has 1,134 wavevectors, and a listed mode's share of the heat is that of all its equivalent wavevectors together. The modes nearest Γ also stand for the longer waves that the mesh misses, so their shares, and those of the lowest frequencies, depend on the mesh.", "Tunnelling between branches is in the conductivity, and is left out of the shares of the heat and of the medians.", "The crystal is taken as perfectly ordered, and any mixing of its elements on one kind of site, as in a solid solution, would usually lower the conductivity, and greatly if their masses differ widely.", "An element's sites are numbered in the order in which the structure lists them.", "Wavevectors q are in the reciprocal axes of the conventional cell.", "The remaining notes are on the crystal's structure and ground state.", "The gap in r²SCAN is typically 20 to 30% too narrow, by our tests."], "values": {"conductivity_W_per_m_K": 13, "conductivity_by_axis_W_per_m_K": {"a": 13, "b": 13, "c": 12}, "isotopically_pure_conductivity_W_per_m_K": 13, "conductivity_in_100_nm_grains_W_per_m_K": 6.9, "conductivity_by_axis_within_one_100_nm_grain_W_per_m_K": {"a": 7.2, "b": 7.2, "c": 6.2}, "frequency_below_which_heat_is_carried_in_100_nm_grains_cm-1": {"50%": 86, "90%": 220}, "percent_of_heat_by_the_lowest_three_branches_in_100_nm_grains": 74, "lattice_thermal_diffusivity_mm2_per_s": 5.3, "isochoric_heat_capacity_MJ_per_m3_K": 2.43, "heat_carriers": {"median_free_path_nm": 85, "median_speed_km_per_s": 4.1, "median_lifetime_ps": 18, "percent_of_heat_capacity_that_carries_half_the_heat": 0.6}, "frequency_below_which_heat_is_carried_cm-1": {"50%": 65, "90%": 182}, "percent_of_heat_by_frequency_cm-1": {"0 to 50": 33, "50 to 75": 29, "75 to 100": 15, "100 to 125": 7, "125 to 150": 3, "150 to 175": 2, "175 to 200": 3, "200 to 225": 3, "225 to 250": 2, "over 250": 3}, "percent_of_heat_by_branch": {"1": 34, "2": 28, "3": 23, "4": 1, "5": 2, "6": 1, "7 to 24": 10}, "modes_that_carry_the_most_heat": [{"branch": 1, "at": "q = (1/9, 0, 1/7)", "equivalent_wavevectors": 8, "frequency_cm-1": 26, "speed_km_per_s": 4.1, "lifetime_ps": 100, "percent_of_heat": 6.2}, {"branch": 3, "at": "q = (1/9, 0, 1/7)", "equivalent_wavevectors": 8, "frequency_cm-1": 70, "speed_km_per_s": 7.2, "lifetime_ps": 26, "percent_of_heat": 5.0}, {"branch": 2, "at": "q = (1/9, 0, 0)", "equivalent_wavevectors": 4, "frequency_cm-1": 34, "speed_km_per_s": 4.5, "lifetime_ps": 96, "percent_of_heat": 4.5}, {"branch": 3, "at": "q = (1/9, 0, 0)", "equivalent_wavevectors": 4, "frequency_cm-1": 54, "speed_km_per_s": 7.2, "lifetime_ps": 35, "percent_of_heat": 4.2}, {"branch": 1, "at": "q = (1/9, 1/9, 1/7)", "equivalent_wavevectors": 8, "frequency_cm-1": 35, "speed_km_per_s": 5.2, "lifetime_ps": 46, "percent_of_heat": 4.1}, {"branch": 3, "at": "q = (0, 0, 1/7)", "equivalent_wavevectors": 2, "frequency_cm-1": 30, "speed_km_per_s": 5.0, "lifetime_ps": 180, "percent_of_heat": 3.8}, {"branch": 2, "at": "q = (1/9, 0, 1/7)", "equivalent_wavevectors": 8, "frequency_cm-1": 38, "speed_km_per_s": 4.4, "lifetime_ps": 30, "percent_of_heat": 2.2}, {"branch": 3, "at": "q = (1/9, 0, 2/7)", "equivalent_wavevectors": 8, "frequency_cm-1": 94, "speed_km_per_s": 6.7, "lifetime_ps": 15, "percent_of_heat": 1.9}], "heat_capacity_weighted_anharmonic_linewidth_percent_of_frequency": 1.5, "cubic_forces_at_classical_thermal_displacements_percent_of_harmonic": 14, "four_phonon_percent_of_heat_carrying_phonons_scattering": 6, "tunnelling_percent_of_conductivity": 2}, "structure": {"cell": {"a": 4.967, "c": 8.058}, "sites": [["Ca", "2a", 0, 0, 0], ["Zn", "2c", 0, 0.5, 0.25], ["Ge", "2b", 0, 0, 0.5], ["Ge", "2d", 0, 0.5, 0.75], ["N", "8g", 0.192, 0.2313, 0.6361]], "relaxed_in": "r²SCAN", "starting_structure": "a calculated one from the Open Quantum Materials Database"}, "ground_state": {"method": "r²SCAN", "program": "dft", "energy_above_hull_meV_per_atom": 83, "magnetic_order": "none"}, "notes_on_the_results": {"notes": ["The conductivity would be 6% higher without four-phonon scattering, and unchanged in the relaxation-time approximation.", "Our own correction for the longest sound waves, which phono3py's mesh samples poorly, gives 15% of the conductivity.", "The grains' walls are taken to scatter every phonon. The conductivity in grains includes 0.22 W/(m K) of tunnelling, which was calculated again with the walls' scattering added to the modes' widths. The values by axis within one grain include tunnelling.", "By the fitted force constants, the lowest optical mode at Γ is 162 cm⁻¹, moving the atoms mostly along c, with 73% of its kinetic energy on Zn and 24% on Ge (20% on Ge2); and the lowest mode of the waves that double the cell, at q = (1/2, 0, 1/2), is 72 cm⁻¹, with 51% of its kinetic energy on Ca, 23% on Ge (14% on Ge2), 15% on N and 11% on Zn. A mode can be low because its atoms are heavy, so these shares needn't show which atom is held most loosely.", "A separate calculation of its harmonic spectrum, by frozen waves, found no imaginary mode at its own wavevectors."]}, "run_times": {"this_property": ["Drawing of randomly displaced supercells: 2 s on 4 vCPUs (AMD EPYC).", "r²SCAN single point, 180 runs: from 5 s (24 atoms, 12 k-points) to 30 s (40 atoms, 12 k-points) on 4 vCPUs, summing to 45 min.", "r²SCAN single point, 2 runs (40 atoms, 16 k-points): 16 to 19 s each on 16 vCPUs (Intel Xeon).", "r²SCAN DFPT permittivity and Born charges with their ground state (8 atoms, 144 k-points, further k-points of its own for the field's response): 27 s on 16 vCPUs (Intel Xeon).", "phono3py and FourPhonon, phonon Boltzmann transport with three-phonon scattering and randomly sampled four-phonon processes, after a fit of force constants to given forces (8 atoms, 1,134 three-phonon q-points): 2.7 min on 16 vCPUs (AMD EPYC).", "Together these used 4.0 vCPU-hours."]}}